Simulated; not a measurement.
{"formula": "TbNiAl", "space_group": "P-62m", "property": "Bader charges", "method": {"name": "r²SCAN, with Bader's analysis of the density", "program": "our DFT code", "known_error": "In our tests on ten compounds of lanthanides with 4f in the core, our DFT code's charge on the lanthanide was 0.03 to 0.08 e higher than VASP's, and no other element's differed by more."}, "notes": ["Sites are numbered by element in the order of the structure's list, and are given only where an element's atoms differ by 0.05 e or more.", "A Bader charge is not an oxidation state: in a salt it's usually smaller, and in an alloy it also counts how the atoms share the space.", "Our own script averages the atoms' charges, and gives any maximum of the density on a bond between two like atoms of a non-metal or metalloid to those atoms.", "Electrons between the atoms, as in an electride, count as an atom's unless the density has a maximum there.", "The remaining notes are on the crystal's structure and ground state.", "A real form can lie above another if it is made at high pressure or temperature. DFT can also misrank two forms, as r²SCAN puts rutile above anatase, and hcp Co above bcc.", "Tb is calculated as trivalent, with its 4f electrons held in the core, so their moment and levels are left out. Its PAW file is pslibrary's, regenerated with an added f projector that was set by agreement with VASP."], "caution": "The crystal's structure or ground state is in some doubt; see the notes after the results.", "values": {"mean_charges_e": {"Tb": 1.37, "Ni": -1.97, "Al": 0.6}, "charges_of_unlike_sites_e": {"Ni1": -2.74, "Ni2": -1.59}, "mean_basin_volumes_Å3": {"Tb": 17.2, "Ni": 22.7, "Al": 14.1}}, "structure": {"cell": {"a": 6.86, "c": 3.972}, "sites": [["Tb", "3f", 0.4173, 0, 0], ["Ni", "1a", 0, 0, 0], ["Ni", "2d", "1/3", "2/3", 0.5], ["Al", "3g", 0.7686, 0, 0.5]], "relaxed_in": "r²SCAN", "starting_structure": "a measured one from the Crystallography Open Database"}, "ground_state": {"method": "r²SCAN", "program": "our DFT code", "energy_above_hull_meV_per_atom": 6, "magnetic_order_without_4f_moments": "none"}, "notes_on_the_results": {"notes": ["The remaining notes are on the crystal's structure and ground state.", "The crystal lies 6 meV per atom above another structure of this formula, one built by analogy with a form of TbNiGa, in space group Pnma."]}, "run_times": {"this_property": ["Our DFT code, r²SCAN single point with Bader charges (9 atoms, 637 k-points): 43 s on 4 vCPUs (AMD EPYC)."]}}